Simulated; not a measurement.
{"subject": "GaAs with Zr on 3.12% of the Ga sites (6.9×10²⁰ cm⁻³)", "series": ["Dopants on 3.12% of the Ga sites of GaAs (6.9×10²⁰ cm⁻³)", "Zr on Ga in GaAs"], "host": {"name": "GaAs", "space_group": "F-43m", "conventional_vectors_ang": {"a": [5.668, 0.0, 0.0], "b": [0.0, 5.668, 0.0], "c": [0.0, 0.0, 5.668]}, "about": "Its lattice was relaxed beforehand in our DFT code, with r²SCAN.", "conduction_edge_at": "Γ", "valence_edge_at": "Γ"}, "cell": {"about": "One neutral dopant in a periodic cell with the undoped lattice, so the dopants form an ordered array, all of them substitutional, with no pairs, clusters or compensating defects. It doesn't show whether so much can be dissolved, or how much of it would be active in a real sample. In particular, one neutral dopant can't form a negative DX centre by taking another's electron.", "formula": "Ga31As32Zr", "nearest_dopants_apart_ang": 11.3, "vectors_ang": [[11.336, 0.0, 0.0], [0.0, 11.336, 0.0], [0.0, 0.0, 11.336]]}, "structure": {"method": "r²SCAN in VASP 6.6.1 (our patched build), on a k-mesh of 3×3×3, through Γ, with our own optimiser. PBEsol first relaxed 6 starts with no symmetry in a cell of 64 atoms: the dopant on its site, with its neighbours moved out or in, with a bond broken in either of two ways, and shaken. r²SCAN then relaxed the lowest few there, each with the symmetry that it nearly had, and the best once more with no symmetry and a bond stretched. A form with less symmetry is taken only if it's lower by about 0.03 eV. In r²SCAN, a dopant whose valence differs from the replaced atom's began with a moment, and unless one is given lost it, or was lower without it. A hybrid's own relaxation, which wasn't run, might trap a carrier that this leaves free.", "site": "Ga site, beside 4 As", "point_group": "-43m", "keeps_the_site's_symmetry": true, "dopant's_move_ang": 0.0, "bonds_ang": ["As 2.594", "As 2.594", "As 2.594", "As 2.594"], "moment_bohr_magnetons": 0.93, "the_replaced_atom's_bonds_ang": ["As 2.454", "As 2.454", "As 2.454", "As 2.454"], "atoms_near_the_dopant_ang": ["Zr 0.000 0.000 0.000", "As -1.498 1.498 -1.498", "As -1.498 -1.498 1.498", "As 1.498 1.498 1.498", "As 1.498 -1.498 -1.498", "Ga 0.001 2.867 2.867", "Ga -0.001 2.867 -2.867", "Ga -0.001 -2.867 2.867", "Ga 0.001 -2.867 -2.867", "Ga 2.867 0.001 2.867", "Ga 2.867 -0.001 -2.867", "Ga 2.867 2.867 0.001", "Ga 2.867 -2.867 -0.001", "Ga -2.867 -0.001 2.867", "Ga -2.867 0.001 -2.867", "Ga -2.867 2.867 -0.001", "Ga -2.867 -2.867 0.001"]}, "lattice_strain": {"method": "r²SCAN in VASP 6.6.1 (our patched build): the doped cell's stress, less the undoped cell's and corrected for the plane waves' cutoff and the forces left on its atoms, over the host's stiffness. This is the strain that would free the cell, to first order, averaged over the dopant's orientations. It includes the free carriers' own effect. The bands below are at the undoped lattice, and the gap's further change is the undoped host's under this strain, in r²SCAN.", "known_error": "Against measured lattices, for 17 dopants in Si, Ge, diamond, GaAs, GaSb and two oxides, the median error in the strain over the dopants' density was 0.25 Å³, or 9%, with every sign right, which passed our check. In those oxides, Nb's in SrTiO₃ was 1% too large, and Sn's in In₂O₃ 37% too small. It has no layered host.", "mean_linear_strain_percent": 0.329, "linear_strain_over_the_dopants'_density_ang3": 4.79, "gap's_further_change_eV": -0.079}, "bands": {"method": "Each method is a self-consistent run in VASP 6.6.1 (our patched build) on the structure above, with a Gaussian smearing of 0.08 eV and no spin–orbit coupling. Our own script unfolds its orbitals by projecting them on the host's Bloch states. A doped cell's band edge is where most of the weight of the host's edge state has gone, so the dopant's own states may lie in the gap beyond it. Where the dopant splits degenerate states, an edge or valley is the mean of those that fold onto one k-point of the cell. Changes are from the same cell with no dopant, and an edge's own shift is against the mean potential at the cores of the host's atoms beyond the dopant's neighbours. A share on an atom is that of the weight within all the atoms' spheres. Carriers count as free where over half of their orbital (or 35%, if that gives a whole number of them) lies on the host's few states nearest the edge, or nearly all on its nearest dozen, and the edge itself holds some. Two filled orbitals that share one such state evenly count as one. The plane waves reach 430 eV, with the PAW files As_GW, Ga_d_GW and Zr_sv. The array folds host states near the conduction edge onto each other, and the dopant's self-consistent potential mixes them. The scattering potential is the root-mean-square matrix element between those that first become nearly level, about 0.42 eV from the edge and 0.96 Å⁻¹ apart, times the cell's volume. Where a second band is nearly level at the same wavevector, the mean includes the element with it too, which may be zero by symmetry. In the Born approximation the rate of scattering between them goes as its square. It isn't a mobility, and says nothing of scattering between other states. It's left out where the dopant mixes them strongly with further levels. Levels are from the doped cell's valence edge, and their ranges are over the k-points that were run. The dopant's own are the states with over a quarter of their weight on it, within the energies that were looked at.", "known_error": "Which of a dopant's carriers are bound, and its own levels, weren't checked against measurements, and one dopant in a cell can't be a mixture of charge states. Mo on 6.25% of In₂O₃'s In sites has no free electrons here in HSE06, though measured Mo-doped films have 2 to 5×10²⁰ cm⁻³. In our tests on F in ZnO and Al in Si, a cutoff of 620 eV with finer grids moved the meta-GGAs' change of gap, Fermi level and mass by at most 1%. For Al in 54 atoms of Si, a finer k-mesh moved HSE06's by 3%, 1% and under 1%. The array's shape matters. For 147 dopants in two shapes of cell, scaled to one concentration, r²SCAN's change of gap differed by a median of 0.012 eV (28% of it), and for one in ten by over 0.04 eV, or more than its own size. ", "r²SCAN, a meta-GGA": {"k_mesh": "6×6×6, shifted off Γ", "spin": "It was started with a moment, and the array's moments are all parallel. An edge's level is the two spins' mean.", "outcome": "Its own states hold the Fermi level above the conduction edge, but each dopant gives no more than about 0.01 free electrons to that light band, which we count as none.", "moment_bohr_magnetons": {"cell": 1.0, "in_the_dopant's_sphere": 0.51, "in_its_neighbours'": -0.04}, "gap_change_eV": 0.146, "conduction_edge": {"shift_eV": 0.039, "weight_kept_percent": 90, "on_the_dopant_percent": 0.1, "minority_spin_over_majority_eV": 0.006}, "valence_edge": {"shift_eV": -0.107, "weight_kept_percent": 94, "on_the_dopant_percent": 2.9, "minority_spin_over_majority_eV": 0.01}, "next_valleys": [{"band": "conduction", "at": "L", "from_the_edge_when_undoped_eV": 0.409, "change_eV": -0.006}], "dopant's_own_levels": [{"shell": "d", "lies": "in the conduction band", "spin": "majority", "mean_eV": 1.24, "range_eV": [1.14, 1.36], "filled_percent": 50, "on_the_dopant_percent": 67}, {"shell": "d", "lies": "in the conduction band", "spin": "minority", "mean_eV": 1.94, "range_eV": [1.69, 2.33], "filled_percent": 0, "on_the_dopant_percent": 43}, {"shell": "d", "lies": "in the conduction band", "spin": "majority", "mean_eV": 2.15, "range_eV": [1.95, 2.26], "filled_percent": 0, "on_the_dopant_percent": 29}], "energies_looked_at_eV": [-1.2, 2.7]}, "TASK, a meta-GGA made for band gaps": {"k_mesh": "6×6×6, shifted off Γ", "spin": "It was started with a moment, and the array's moments are all parallel. An edge's level is the two spins' mean.", "outcome": "It gives no free carriers to the host's bands. The Fermi level lies in a partly filled band of the dopant's own making.", "moment_bohr_magnetons": {"cell": 1.0, "in_the_dopant's_sphere": 0.62, "in_its_neighbours'": -0.1}, "gap_change_eV": 0.127, "conduction_edge": {"shift_eV": 0.027, "weight_kept_percent": 89, "on_the_dopant_percent": 0.0, "minority_spin_over_majority_eV": 0.007}, "valence_edge": {"shift_eV": -0.101, "weight_kept_percent": 95, "on_the_dopant_percent": 2.6, "minority_spin_over_majority_eV": 0.018}, "next_valleys": [{"band": "conduction", "at": "L", "from_the_edge_when_undoped_eV": 0.337, "change_eV": -0.003}], "conduction_band_at_the_level_that_one_electron_for_each_dopant_would_reach": {"slope_over_the_undoped_band's": 0.88, "at_each_pair_of_k_points": [0.98, 0.91, 0.85, 0.85], "with_only_the_seven_nearest_put_down_to_the_array": 0.86, "with_the_array's_own_slowing": 0.83, "weight_kept_percent": 82, "on_the_dopant_percent": 5.3, "mostly_in_its_shell": "d", "on_the_replaced_atom_when_undoped_percent": 1.9}, "scattering_potential_for_electrons_eV_ang3": 50.0, "impurity_bands_in_the_gap": [{"spin": "majority", "mean_eV": 1.42, "range_eV": [1.32, 1.53], "filled_percent": 50, "on_the_dopant_percent": 70, "on_its_neighbours_percent": 4, "can_hold_electrons": 2}], "dopant's_own_levels": [{"shell": "d", "lies": "in the gap", "spin": "majority", "mean_eV": 1.42, "range_eV": [1.34, 1.53], "filled_percent": 50, "on_the_dopant_percent": 70}, {"shell": "d", "lies": "in the conduction band", "spin": "minority", "mean_eV": 2.49, "range_eV": [2.28, 2.86], "filled_percent": 0, "on_the_dopant_percent": 44}, {"shell": "d", "lies": "in the conduction band", "spin": "majority", "mean_eV": 2.61, "range_eV": [2.3, 2.78], "filled_percent": 0, "on_the_dopant_percent": 32}], "energies_looked_at_eV": [-1.0, 3.3]}, "LAK, a meta-GGA made for gaps and bonding": {"k_mesh": "6×6×6, shifted off Γ", "spin": "It was started with a moment, and the array's moments are all parallel. An edge's level is the two spins' mean.", "outcome": "It gives no free carriers to the host's bands. The Fermi level lies in a partly filled band of the dopant's own making.", "moment_bohr_magnetons": {"cell": 1.0, "in_the_dopant's_sphere": 0.55, "in_its_neighbours'": -0.06}, "gap_change_eV": 0.128, "conduction_edge": {"shift_eV": 0.026, "weight_kept_percent": 88, "on_the_dopant_percent": 0.0, "minority_spin_over_majority_eV": 0.004}, "valence_edge": {"shift_eV": -0.102, "weight_kept_percent": 95, "on_the_dopant_percent": 2.8, "minority_spin_over_majority_eV": 0.008}, "next_valleys": [{"band": "conduction", "at": "L", "from_the_edge_when_undoped_eV": 0.269, "change_eV": -0.002}], "impurity_bands_in_the_gap": [{"spin": "majority", "mean_eV": 1.31, "range_eV": [1.2, 1.41], "filled_percent": 50, "on_the_dopant_percent": 70, "on_its_neighbours_percent": 4, "can_hold_electrons": 2}], "dopant's_own_levels": [{"shell": "d", "lies": "in the gap", "spin": "majority", "mean_eV": 1.31, "range_eV": [1.23, 1.41], "filled_percent": 50, "on_the_dopant_percent": 70}, {"shell": "d", "lies": "in the conduction band", "spin": "minority", "mean_eV": 2.24, "range_eV": [1.93, 2.63], "filled_percent": 0, "on_the_dopant_percent": 43}, {"shell": "d", "lies": "in the conduction band", "spin": "majority", "mean_eV": 2.32, "range_eV": [2.03, 2.47], "filled_percent": 0, "on_the_dopant_percent": 31}], "energies_looked_at_eV": [-1.2, 3.0]}, "no_result": {"HSE06": "It wasn't run in this cell."}, "agreement": "The methods agree on the number of free carriers. At the undoped lattice the gap widens in r²SCAN, TASK and LAK."}, "run_times": ["PBEsol relaxation of a doped cell in VASP, 6 runs (64 atoms): 244 to 497 s each on 16 vCPUs (AMD EPYC, Intel Xeon).", "r²SCAN relaxation of a doped cell in VASP, 4 runs (64 atoms): 1,155 to 7,753 s each on 32 vCPUs (AMD EPYC, Intel Xeon).", "r²SCAN stress of the doped cell in VASP (64 atoms): 2,578 s on 32 vCPUs (AMD EPYC).", "r²SCAN stress of the undoped cell in VASP (64 atoms): 769 s on 32 vCPUs (AMD EPYC).", "r²SCAN bands of the doped cell in VASP (64 atoms): 1,856 s on 32 vCPUs (AMD EPYC).", "r²SCAN bands of the undoped cell in VASP (64 atoms): 1,124 s on 32 vCPUs (AMD EPYC).", "TASK bands of the doped cell in VASP (64 atoms): 3,528 s on 32 vCPUs (AMD EPYC).", "TASK bands of the undoped cell in VASP (64 atoms): 997 s on 32 vCPUs (AMD EPYC).", "LAK bands of the doped cell in VASP (64 atoms): 2,093 s on 32 vCPUs (Intel Xeon).", "LAK bands of the undoped cell in VASP (64 atoms): 998 s on 32 vCPUs (AMD EPYC)."]}